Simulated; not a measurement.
{"series": "Monolayers with As on the site of an anion beside a vacancy on the site of an anion across the layer", "what_changes": "the host", "about": "These values are gathered from the members' own records, and the series may have further members that aren't given here. A pair of members is compared in the methods that have both. The methods disagree on it if two put it in opposite orders, each by more than any stated margin, and it's otherwise too close to tell if one is within that margin. Signs are counted likewise. A percentage is null where the mean size is within the margin. Agreement between methods doesn't show that they're right.", "quantities": [{"quantity": "the neutral defect's formation energy, with every element from its own phase, in eV", "methods_and_checks": ["Plane-wave DFT, of single defects or pairs in free-standing monolayers, in cells of 72 to 252 sites at Γ, with no spin–orbit coupling. Each charge's lowest shape and spin was searched for, and charged cells are corrected to a lone defect. HSE06, r²SCAN+rVV10 and rev-vdW-DF2 are relaxed on their own lattices. The screened hybrid, whose exact exchange follows the sheet's screening, is a single point on HSE06's structure. X_Y is X on a site of Y, v a vacancy, ad an adatom and i an interstitial. The levels missed their lab check, by about 15% of the gap against 12 that were measured on substrates, and ordered those no better than chance. HSE06's type of doping was right in 24 of 26 cases. No formation energy was checked against a measurement."], "members": [{"member": "As_S–v_S(across) in MoS₂", "HSE06": 5.11, "r²SCAN+rVV10": 5.21, "rev-vdW-DF2": 5.11}, {"member": "As_S–v_S(across) in WS₂", "HSE06": 5.56, "r²SCAN+rVV10": 5.62, "rev-vdW-DF2": 5.48}, {"member": "As_Se–v_Se(across) in WSe₂", "HSE06": 4.81, "r²SCAN+rVV10": 4.73, "rev-vdW-DF2": 4.39}, {"member": "As_Se–v_Se(across) in MoSe₂", "HSE06": 4.55, "r²SCAN+rVV10": 4.55, "rev-vdW-DF2": 4.34}, {"member": "As_Te–v_Te(across) in MoTe₂", "HSE06": 3.22, "r²SCAN+rVV10": 3.14, "rev-vdW-DF2": 3.15}], "agreement": {"margin": 0.1, "all methods": {"on_each_member's_sign": {"agree": 5, "disagree": 0}, "on_each_pair's_order": {"agree": 9, "disagree": 0, "too_close_to_tell": 1}}, "r²SCAN+rVV10 against HSE06": {"on_each_member's_sign": {"agree": 5, "disagree": 0}, "on_each_pair's_order": {"agree": 10, "disagree": 0}, "mean_difference": 0.0, "mean_absolute_difference_as_percent_of_the_mean_size": 1.4, "mean_absolute_difference_in_changes_between_members_as_percent_of_their_mean_size": 9.5}, "rev-vdW-DF2 against HSE06": {"on_each_member's_sign": {"agree": 5, "disagree": 0}, "on_each_pair's_order": {"agree": 9, "disagree": 0, "too_close_to_tell": 1}, "mean_difference": -0.156, "mean_absolute_difference_as_percent_of_the_mean_size": 3.4, "mean_absolute_difference_in_changes_between_members_as_percent_of_their_mean_size": 18.7}}}, {"quantity": "the (+1/0) level, in eV above the middle of each method's own gap", "methods_and_checks": ["Plane-wave DFT, of single defects or pairs in free-standing monolayers, in cells of 72 to 252 sites at Γ, with no spin–orbit coupling. Each charge's lowest shape and spin was searched for, and charged cells are corrected to a lone defect. HSE06, r²SCAN+rVV10 and rev-vdW-DF2 are relaxed on their own lattices. The screened hybrid, whose exact exchange follows the sheet's screening, is a single point on HSE06's structure. X_Y is X on a site of Y, v a vacancy, ad an adatom and i an interstitial. The levels missed their lab check, by about 15% of the gap against 12 that were measured on substrates, and ordered those no better than chance. HSE06's type of doping was right in 24 of 26 cases. No formation energy was checked against a measurement."], "members": [{"member": "As_S–v_S(across) in MoS₂", "note": "HSE06's gap is 2.22 eV.", "HSE06": -1.17, "screened hybrid": -1.18, "r²SCAN+rVV10": -1.1, "rev-vdW-DF2": -1.11}, {"member": "As_S–v_S(across) in WS₂", "note": "HSE06's gap is 2.36 eV. The defect overlaps its images, so this value depends on the cell's size. In r²SCAN+rVV10 it moves by -0.17 eV from Γ to the zone's boundary.", "HSE06": -1.48, "screened hybrid": -1.39, "r²SCAN+rVV10": -1.26, "rev-vdW-DF2": -1.11}, {"member": "As_Se–v_Se(across) in WSe₂", "note": "HSE06's gap is 2.08 eV. At the charge +1, r²SCAN+rVV10 has another shape or spin than HSE06, and rev-vdW-DF2 starts from that.", "HSE06": -1.18, "screened hybrid": -1.16, "r²SCAN+rVV10": -1.07}, {"member": "As_Se–v_Se(across) in MoSe₂", "note": "HSE06's gap is 1.98 eV.", "HSE06": -0.93, "screened hybrid": -0.93, "r²SCAN+rVV10": -0.83, "rev-vdW-DF2": -0.86}, {"member": "As_Te–v_Te(across) in MoTe₂", "note": "HSE06's gap is 1.57 eV.", "HSE06": -0.55, "screened hybrid": -0.46, "r²SCAN+rVV10": -0.45, "rev-vdW-DF2": -0.32}], "agreement": {"margin": 0.1, "all methods": {"on_each_member's_sign": {"agree": 5, "disagree": 0}, "on_each_pair's_order": {"agree": 8, "disagree": 0, "too_close_to_tell": 2}}, "screened hybrid against HSE06": {"on_each_member's_sign": {"agree": 5, "disagree": 0}, "on_each_pair's_order": {"agree": 9, "disagree": 0, "too_close_to_tell": 1}, "mean_difference": 0.038, "mean_absolute_difference_as_percent_of_the_mean_size": 4.0, "mean_absolute_difference_in_changes_between_members_as_percent_of_their_mean_size": 13.7}, "r²SCAN+rVV10 against HSE06": {"on_each_member's_sign": {"agree": 5, "disagree": 0}, "on_each_pair's_order": {"agree": 9, "disagree": 0, "too_close_to_tell": 1}, "mean_difference": 0.12, "mean_absolute_difference_as_percent_of_the_mean_size": 11.3, "mean_absolute_difference_in_changes_between_members_as_percent_of_their_mean_size": 14.7}, "rev-vdW-DF2 against HSE06": {"on_each_member's_sign": {"agree": 4, "disagree": 0}, "on_each_pair's_order": {"agree": 5, "disagree": 0, "too_close_to_tell": 1}, "mean_difference": 0.182, "mean_absolute_difference_as_percent_of_the_mean_size": 17.7, "mean_absolute_difference_in_changes_between_members_as_percent_of_their_mean_size": 36.0}}}, {"quantity": "the (0/-1) level, in eV above the middle of each method's own gap", "methods_and_checks": ["Plane-wave DFT, of single defects or pairs in free-standing monolayers, in cells of 72 to 252 sites at Γ, with no spin–orbit coupling. Each charge's lowest shape and spin was searched for, and charged cells are corrected to a lone defect. HSE06, r²SCAN+rVV10 and rev-vdW-DF2 are relaxed on their own lattices. The screened hybrid, whose exact exchange follows the sheet's screening, is a single point on HSE06's structure. X_Y is X on a site of Y, v a vacancy, ad an adatom and i an interstitial. The levels missed their lab check, by about 15% of the gap against 12 that were measured on substrates, and ordered those no better than chance. HSE06's type of doping was right in 24 of 26 cases. No formation energy was checked against a measurement."], "members": [{"member": "As_S–v_S(across) in MoS₂", "note": "HSE06's gap is 2.22 eV.", "HSE06": -0.16, "screened hybrid": -0.17, "r²SCAN+rVV10": -0.14, "rev-vdW-DF2": -0.23}, {"member": "As_S–v_S(across) in WS₂", "note": "HSE06's gap is 2.36 eV.", "HSE06": -0.43, "screened hybrid": -0.42, "r²SCAN+rVV10": -0.4, "rev-vdW-DF2": -0.47}, {"member": "As_Se–v_Se(across) in WSe₂", "note": "HSE06's gap is 2.08 eV. In r²SCAN+rVV10 with spin–orbit coupling a carrier spreads over the cell, unlike in HSE06.", "HSE06": -0.46, "screened hybrid": -0.44, "r²SCAN+rVV10": -0.38, "rev-vdW-DF2": -0.34}, {"member": "As_Se–v_Se(across) in MoSe₂", "note": "HSE06's gap is 1.98 eV.", "HSE06": -0.19, "screened hybrid": -0.18, "r²SCAN+rVV10": -0.13, "rev-vdW-DF2": -0.23}, {"member": "As_Te–v_Te(across) in MoTe₂", "note": "HSE06's gap is 1.57 eV.", "HSE06": -0.04, "screened hybrid": 0.06, "r²SCAN+rVV10": 0.09, "rev-vdW-DF2": 0.23}], "agreement": {"margin": 0.1, "all methods": {"on_each_member's_sign": {"agree": 4, "disagree": 0, "too_close_to_tell": 1}, "on_each_pair's_order": {"agree": 8, "disagree": 0, "too_close_to_tell": 2}}, "screened hybrid against HSE06": {"on_each_member's_sign": {"agree": 4, "disagree": 0, "too_close_to_tell": 1}, "on_each_pair's_order": {"agree": 8, "disagree": 0, "too_close_to_tell": 2}, "mean_difference": 0.026, "mean_absolute_difference_as_percent_of_the_mean_size": 11.7, "mean_absolute_difference_in_changes_between_members_as_percent_of_their_mean_size": 20.7}, "r²SCAN+rVV10 against HSE06": {"on_each_member's_sign": {"agree": 4, "disagree": 0, "too_close_to_tell": 1}, "on_each_pair's_order": {"agree": 8, "disagree": 0, "too_close_to_tell": 2}, "mean_difference": 0.064, "mean_absolute_difference_as_percent_of_the_mean_size": 25.0, "mean_absolute_difference_in_changes_between_members_as_percent_of_their_mean_size": 24.3}, "rev-vdW-DF2 against HSE06": {"on_each_member's_sign": {"agree": 4, "disagree": 0, "too_close_to_tell": 1}, "on_each_pair's_order": {"agree": 8, "disagree": 0, "too_close_to_tell": 2}, "mean_difference": 0.048, "mean_absolute_difference_as_percent_of_the_mean_size": 42.2, "mean_absolute_difference_in_changes_between_members_as_percent_of_their_mean_size": 75.7}}}]}